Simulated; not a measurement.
{"formula": "Nb2Mn", "space_group": "I4/mmm", "property": "Bader charges", "method": {"name": "r²SCAN, with Bader's analysis of the density", "program": "our DFT code", "known_error": "In our tests on over 100 crystals, our DFT code's and VASP's mean charges of an element differed by 0.01 e in the median, and by about 0.3 e at most, in perchlorates, where our DFT code's match a calculation with all the electrons."}, "notes": ["A Bader charge is not an oxidation state: in a salt it's usually smaller, and in an alloy it also counts how the atoms share the space.", "Our own script averages the atoms' charges, and gives any maximum of the density on a bond between two like atoms of a non-metal or metalloid to those atoms.", "Electrons between the atoms, as in an electride, count as an atom's unless the density has a maximum there."], "structure": {"cell": {"a": 3.107, "c": 9.688}, "sites": [["Nb", "4e", 0, 0, 0.3445], ["Mn", "2a", 0, 0, 0]], "relaxed_in": "r²SCAN", "starting_structure": "a calculated one from the Alexandria database"}, "values": {"mean_charges_e": {"Nb": 0.37, "Mn": -0.74}, "mean_basin_volumes_Å3": {"Nb": 16.0, "Mn": 14.8}}, "ground_state": {"method": "r²SCAN", "program": "our DFT code", "energy_above_hull_meV_per_atom": 82, "magnetic_order": "none"}, "run_times": {"this_property": ["Our DFT code, r²SCAN single point with Bader charges (3 atoms, 4,608 k-points): 21 s on 4 vCPUs (AMD EPYC)."]}}